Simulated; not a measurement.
{"formula": "MoOF", "space_group": "C2/m", "property": "effective masses", "method": {"name": "r²SCAN+U+rVV10 without spin–orbit coupling or phonons, as the bare bands' conductivity masses, averaged over each edge's carriers at 300 K", "program": "Our DFT code and BoltzTraP2 26.3.1"}, "notes": ["The layers lie in the bc plane.", "A carrier's mass is the harmonic mean over directions.", "The distance to the next band is the least at one k-point, among the states within 0.1 eV of the edge.", "The moments are held in their order, which a real crystal may have lost at 300 K. Another order, even of nearly the same energy, can halve or double a heavy mass.", "Values are capped at 50 mₑ. A heavier mass is only rough, and the interpolation's noise can make it far too light.", "These masses can depend strongly on the U, and with the same U two codes differed by a quarter in one of our tests. Real carriers in such a crystal may hop as small polarons, which are left out.", "The remaining notes are on the crystal's structure and ground state.", "In r²SCAN+U, our DFT code puts Mo₂O₃, of which our lists have no measured sample, 0.2 eV per Mo below a mixture of Mo and MoO₂, with the metal at its fitted energy. VASP, whose U acts on other orbitals, puts it 0.1 eV above. So the energy of a reaction in which trivalent Mo changes its valence is unsure by a few tenths of an eV per Mo, which can bear on the energy above the hull.", "r²SCAN+U+rVV10 can choose the wrong magnetic order, or give one to a crystal that really has none."], "caution": "Some of these results are doubtful; see the notes after them.", "values": {"electron_mass_mₑ": 3.1, "electron_masses_by_direction_mₑ": {"along b": 1.3, "at 17° from the normal to the bc plane": 7.2, "at 17° from c": 18}, "electron_mass_within_layers_mₑ": 2.4, "electron_density_of_states_mass_mₑ": 9.7, "effective_density_of_conduction_states_at_300_K_per_cm3": 7.5e+20, "distance_to_the_next_conduction_band_of_its_spin_eV": 0.0, "hole_mass_mₑ": 5.0, "hole_masses_by_direction_mₑ": {"along b": 3.0, "along c": 3.8, "normal to the bc plane": "over 50"}, "hole_mass_within_layers_mₑ": 3.4, "hole_density_of_states_mass_mₑ": 6.3, "effective_density_of_valence_states_at_300_K_per_cm3": 4e+20, "distance_to_the_next_valence_band_of_its_spin_eV": 0.48}, "structure": {"cell": {"a": 9.784, "b": 3.331, "c": 5.854, "beta": 127.28}, "sites": [["Mo", "4i", 0.24, 0, 0.2589], ["O", "4i", 0.365, 0, 0.6938], ["F", "4i", 0.1368, 0, 0.7994]], "relaxed_in": "r²SCAN+U+rVV10 (U = 2.7 eV on Mo)", "starting_structure": "a calculated one from the Alexandria database"}, "ground_state": {"method": "r²SCAN+U+rVV10", "program": "our DFT code", "energy_above_hull_meV_per_atom": 194, "magnetic_order": "antiferromagnetic"}, "notes_on_the_results": {"notes": ["Holes: 3.02 mₑ along b, 3.84 along c and 210 normal to the bc plane, with a harmonic mean of 5.03. Within the layers the mass runs from 3.02 mₑ along b to 3.84 along c, with a harmonic mean of 3.38. Their density-of-states mass, with all bands and valleys, is 6.32 mₑ. At the edge's own wavevector, the next band of its spin lies 0.64 eV lower. Among the states within 0.1 eV of the edge, that vertical distance falls to about 0.48 eV.", "The magnetic cell is twice as large as the crystal's primitive cell. That folds the bands, so the next band can be the same one, brought from another wavevector.", "A check of the slopes at some points suggests that the interpolation makes the electrons about 10% too light.", "The remaining notes are on the crystal's structure and ground state.", "Another structure of this formula, one built by analogy with a form of CrOF, in space group P2_1/c, lies 122 meV per atom below the crystal.", "A U works against bonds between atoms of Mo or W, and favours moments in their place. In this crystal, atoms of Mo or W have moments, and their polyhedra share edges or faces. Not all such neighbours really bond. But if these do, their moments, their couplings and the gap may be false, and a form with shorter bonds may be more stable. An oxide may also seem much more stable than it is: of 36 with such moments, the U lowered the energy above the hull in 28, and by over 100 meV per atom in 11.", "The gap in r²SCAN+U+rVV10 may be too narrow, but a U on Mo or W can also open a gap in a crystal that is really a metal."], "on_the_method": {"known_error": "We have no test on magnets or on bands as narrow as its electrons' and holes', whose masses depend strongly on the functional and the U, and whose real carriers often hop as small polarons."}}, "run_times": {"this_property": ["Our DFT code, r²SCAN+U+rVV10 single point with band energies, 6 runs (12 atoms, 270 k-points, spin-polarised): from 10 s (bands at 1 k-point) to 22 s (bands at 320 k-points) on 16 vCPUs (AMD EPYC), summing to 94 s.", "BoltzTraP2, band interpolation and Boltzmann transport (12 atoms, 10 bands, 611 irreducible k-points): 11 s on 4 vCPUs (AMD EPYC).", "Together these used 26 vCPU-minutes."]}}